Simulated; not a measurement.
{"formula": "CaSnP4O12", "space_group": "C2/c", "property": "spin–orbit splittings at the band edges", "method": {"name": "r²SCAN with spin–orbit coupling", "program": "dft", "known_error": "In our tests on 11 semiconductors with no atom heavier than tellurium, r²SCAN's split-off energies were typically 5% under the measured ones (in Carrier and Wei, arXiv:cond-mat/0403409), while its gaps are usually too narrow, and its spin splittings have had only one test against measurement (Sakano et al., arXiv:1205.3005)."}, "notes": ["The bands, and so the gap, were made self-consistent with spin–orbit coupling, with no atom moved.", "The crystal has an inversion, which with time reversal keeps every level twofold, so no band's spins are split.", "Coordinates of k are in the reciprocal axes of the conventional cell.", "The remaining notes are on the crystal's structure and ground state.", "The gap in r²SCAN is typically 20 to 30% too narrow, by our tests.", "With spin–orbit coupling a gap in r²SCAN is usually too narrow, so it needn't be nearer the real one than the gap without."], "caution": "The crystal's structure or ground state is in some doubt; see the notes after the results.", "structure": {"cell": {"a": 12.966, "b": 8.77, "c": 11.066, "beta": 120.53}, "sites": [["Ca", "4e", 0, 0.5278, 0.25], ["Sn", "4c", 0.25, 0.25, 0], ["P", "8f", 0.005, 0.231, 0.4781], ["P", "8f", 0.184, 0.0058, 0.6799], ["O", "8f", 0.0322, 0.2687, 0.9165], ["O", "8f", 0.0429, 0.3562, 0.4205], ["O", "8f", 0.1021, 0.1424, 0.1523], ["O", "8f", 0.1069, 0.1029, 0.5395], ["O", "8f", 0.2065, 0.4555, 0.8232], ["O", "8f", 0.1995, 0.0849, 0.8058]], "relaxed_in": "r²SCAN", "starting_structure": "a calculated one from the Materials Project"}, "values": {"r²SCAN_gap_without_the_coupling_eV": 4.64, "r²SCAN_gap_with_the_coupling_eV": 4.52, "valence_top_at": "Γ", "conduction_bottom_at": "zone-boundary point k = (1, 0, 0)", "valence_spin_splitting_meV": 0, "valence_spin_splitting_coefficient_α_eV_Å": 0, "conduction_spin_splitting_meV": 0, "conduction_spin_splitting_coefficient_α_eV_Å": 0}, "ground_state": {"method": "r²SCAN", "program": "dft", "energy_above_hull_meV_per_atom": 56, "magnetic_order": "none"}, "notes_on_the_results": {"notes": ["Without the coupling, neither edge is a threefold level that lies clear of the other bands, so no split-off energy is given.", "The remaining notes are on the crystal's structure and ground state.", "The crystal's relaxation moved far from the starting structure."]}, "run_times": {"this_property": ["r²SCAN+SOC single point with band energies (36 atoms, 18 k-points, with a search for the band edges): 32 min on 16 vCPUs (AMD EPYC)."]}}